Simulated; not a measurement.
{"formula": "Ca2SiO4", "space_group": "I4/mmm", "property": "Seebeck coefficient against doping and temperature", "of": {"carriers": "electrons"}, "method": {"name": "Boltzmann equation at a constant relaxation time, on HSE06's bands with spin–orbit coupling, as our own script fitted them to its levels and r²SCAN's", "program": "The DFT code and BoltzTraP2 26.3.1"}, "notes": ["BoltzTraP2 interpolated the bands from 172 k-points that symmetry leaves distinct, and misses further points near the edges by about 1 meV.", "Each mass is that of one parabolic band with as many electrons and the same conductivity or Seebeck coefficient.", "The values without an axis are for grains of all orientations side by side.", "While one sign of carrier conducts, the coefficient depends on how the relaxation time changes with energy, and not on its length. The second set of values has scattering in proportion to the density of states, which in doped crystals missed measurements by more, nearly always falling short, and sometimes had the wrong sign.", "The highest power factor is sought among the dopings of 10¹⁷ to 10²¹ per cm³ that give the coefficient the carriers' own sign, and leave the Fermi level within 0.5 eV of the gap.", "Doping only moves the Fermi level in the static crystal's bands, which is crude at 10²¹ per cm³. Phonon drag and polarons are left out, and whether the crystal can be so doped or so heated isn't calculated.", "The remaining notes are on the crystal's structure and ground state.", "The gap in r²SCAN is typically 20 to 30% too narrow, by our tests."], "caution": "Some of these results are doubtful; see the notes after them.", "values": {"net_doping_per_cm3": [1e+18, 1e+19, 1e+20, 1e+21], "seebeck_coefficient_microvolt_per_K": {"300 K": [-429, -236, -81, null], "600 K": [-519, -322, -143, null], "900 K": [-572, -375, -187, null]}, "seebeck_coefficient_with_scattering_by_density_of_states_microvolt_per_K": {"300 K": [-381, -193, -54, null], "600 K": [-470, -275, -103, null], "900 K": [-521, -324, -141, null]}, "seebeck_coefficient_by_axis_microvolt_per_K": {"a": {"300 K": [-430, -237, -81, null], "600 K": [-519, -323, -143, null], "900 K": [-573, -376, -188, null]}, "c": {"300 K": [-429, -236, -81, null], "600 K": [-518, -322, -142, null], "900 K": [-569, -372, -184, null]}}, "conductivity_over_relaxation_time_1e18_per_ohm_m_s": {"300 K": [0.046, 0.46, 4.5, null], "600 K": [0.045, 0.45, 4.4, null], "900 K": [0.043, 0.43, 4.2, null]}, "conductivity_over_relaxation_time_by_axis_1e18_per_ohm_m_s": {"a": {"300 K": [0.05, 0.5, 4.8, null], "600 K": [0.049, 0.49, 4.7, null], "900 K": [0.047, 0.47, 4.6, null]}, "c": {"300 K": [0.038, 0.38, 3.7, null], "600 K": [0.037, 0.37, 3.6, null], "900 K": [0.036, 0.36, 3.5, null]}}, "fermi_level_above_the_conduction_band_bottom_eV": {"300 K": [-0.06, 0.0, 0.12, null], "600 K": [-0.18, -0.06, 0.1, null], "900 K": [-0.32, -0.14, 0.07, null]}, "conductivity_mass_in_electron_masses": {"300 K": [0.61, 0.61, 0.63, null], "600 K": [0.63, 0.63, 0.65, null], "900 K": [0.65, 0.65, 0.67, null]}, "seebeck_mass_in_electron_masses": {"300 K": [0.61, 0.61, 0.61, null], "600 K": [0.61, 0.61, 0.61, null], "900 K": [0.61, 0.61, 0.62, null]}, "highest_power_factor_over_relaxation_time_1e10_W_per_m_K2_s": {"300 K": 3.2, "600 K": 8.9, "900 K": 16}, "doping_at_that_power_factor_per_cm3": {"300 K": 4e+19, "600 K": 1e+20, "900 K": 2e+20}, "seebeck_coefficient_at_that_power_factor_microvolt_per_K": {"300 K": -136, "600 K": -135, "900 K": -141}, "gap_of_these_bands_eV": 6.13}, "structure": {"cell": {"a": 3.567, "c": 11.637}, "sites": [["Ca", "4e", 0, 0, 0.3538], ["Si", "2a", 0, 0, 0], ["O", "4c", 0, 0.5, 0], ["O", "4e", 0, 0, 0.1553]], "relaxed_in": "r²SCAN", "starting_structure": "a calculated one from the Materials Project"}, "ground_state": {"method": "r²SCAN", "program": "dft", "energy_above_hull_meV_per_atom": 153, "magnetic_order": "none"}, "notes_on_the_results": {"notes": ["The bands are r²SCAN's, corrected by a fit to HSE06's own levels at 60 k-points. Near the edges the fit misses a point that is left out of it by about 1 meV, on average.", "The bands have a gap of 6.13 eV, against a gap of 4.92 eV in r²SCAN with spin–orbit coupling.", "Within 0.3 eV of their bottom, the conduction bands have minima at the zone-boundary point k = (0, 0, 1) (one valley). Here k is in the reciprocal axes of the conventional cell. Valleys with a barrier of under 15 meV between them count as one.", "A null Seebeck coefficient at one doping is where the Fermi level would lie over 0.5 eV beyond the gap, which wasn't calculated.", "The remaining notes are on the crystal's structure and ground state.", "The crystal lies 153 meV per atom above another structure of this formula, a measured one (COD 9014595) in space group Pnma."], "on_the_method": {"known_error": "In our only tests with gaps over 1 eV in r²SCAN, on three oxides and TiCoSb, whose gaps reach 2.2 eV, it fell short of all 14 measured coefficients, typically by a third."}}, "run_times": {"this_property": ["r²SCAN+SOC single point with band energies, 2 runs (7 atoms, 147 k-points): 7 s (bands at 60 k-points) and 10 s (bands at 90 k-points) on 16 vCPUs (AMD EPYC).", "r²SCAN+SOC single point with band energies, 3 runs (7 atoms, 147 k-points): from 10 s (bands at 12 k-points) to 14 s (bands at 44 k-points) on 4 vCPUs (AMD EPYC), summing to 34 s.", "Gaussian-process model of a hybrid's correction to the bands, 3 runs: 1 s each on 4 vCPUs (AMD EPYC), summing to 3 s.", "HSE06+SOC single point with band energies, 2 runs (7 atoms, 64 k-points, light settings): 35 s (bands at 20 k-points) and 36 s (bands at 28 k-points) on 16 vCPUs (AMD EPYC).", "BoltzTraP2, band interpolation and Boltzmann transport (7 atoms, 6 bands, 172 irreducible k-points): 5 s on 4 vCPUs (AMD EPYC).", "BoltzTraP2, band interpolation and search for valleys (7 atoms, 6 bands, 172 irreducible k-points): 3 s on 4 vCPUs (AMD EPYC).", "Together these used 26 vCPU-minutes."]}}